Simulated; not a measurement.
{"formula": "Ca2LaPt2", "space_group": "P2_1/m", "property": "electric field gradients and quadrupole couplings", "method": {"name": "r²SCAN", "program": "dft", "known_error": "These runs use's own PAW data, which differ from the ground state's."}, "notes": ["The gradients are for atoms at rest. Vzz is the tensor's principal value of largest size. A coupling is the size of eQVzz/h, for the isotope's tabulated quadrupole moment Q (Stone, IAEA, INDC(NDS)-0833, 2021). A site's number counts its element's sites in the structure's order.", "Spin–orbit coupling is left out, which can move the gradients at and beside Pt. In our tests it moved some heavy elements' by next to nothing, and Bi's in Bi₂Se₃ by over half."], "caution": "Some of these results are doubtful; see the notes after them.", "values": {"sites": {"Ca1": {"Vzz_1e21_V_per_m2": -1.24, "asymmetry": 0.91, "isotope": "43Ca", "quadrupole_coupling_size_MHz": 1.23, "highest_NQR_line_MHz": 0.239}, "Ca2": {"Vzz_1e21_V_per_m2": 1.94, "asymmetry": 0.05, "isotope": "43Ca", "quadrupole_coupling_size_MHz": 1.92, "highest_NQR_line_MHz": 0.411}, "La": {"Vzz_1e21_V_per_m2": 4.65, "asymmetry": 0.3, "isotope": "139La", "quadrupole_coupling_size_MHz": 23.2, "highest_NQR_line_MHz": 4.92}, "Pt1": {"Vzz_1e21_V_per_m2": -15.9, "asymmetry": 0.19, "Vzz_axis": "along a"}, "Pt2": {"Vzz_1e21_V_per_m2": 12.7, "asymmetry": 0.52, "Vzz_axis": "at 78° to its shortest bond (to Pt)"}}}, "structure": {"cell": {"a": 5.762, "b": 4.421, "c": 11.17, "beta": 101.51}, "sites": [["Ca", "2e", 0.0498, 0.25, 0.2853], ["Ca", "2e", 0.7123, 0.25, 0.9624], ["La", "2e", 0.4085, 0.25, 0.6282], ["Pt", "2e", 0.503, 0.25, 0.1879], ["Pt", "2e", 0.8558, 0.25, 0.5294]], "relaxed_in": "r²SCAN", "starting_structure": "a calculated one from the Alexandria database"}, "ground_state": {"method": "r²SCAN", "program": "dft", "energy_above_hull_meV_per_atom": 28, "magnetic_order": "none"}, "notes_on_the_results": {"notes": ["By Löwdin's projections in the DFT code, Pt1's d orbitals hold 9.17 electrons, and dxy + dx²−y² − (dxz + dyz)/2 − dz² is −0.04, with z along the axis of Vzz; Pt2's d orbitals hold 9.09 electrons, and dxy + dx²−y² − (dxz + dyz)/2 − dz² is −0.02, with z along the axis of Vzz. These counts move charge from anions to cations, so they compare only between sites with like neighbours, and to about 0.03 electron. A positive imbalance makes Vzz more positive, but uneven p orbitals, which aren't counted, often outweigh it.", "The gradient at Pt1 and Pt2 is what is left of large parts that cancel.", "At Ca1, Ca2 and La, a coarser mesh of k-points may change the gradient by up to a quarter, or by 0.04 × 10²¹ V/m² where it is small.", "We haven't compared a gradient at Pt1 and Pt2 with measurement, so the known error doesn't cover it.", "Where the asymmetry is near 1, Vzz's sign and axis say little."]}, "run_times": {"this_property": ["r²SCAN single point with electric field gradients (10 atoms, 1,400 k-points): 2.0 min on 16 vCPUs (Intel Xeon).", "r²SCAN single point with electric field gradients on a coarser k-mesh as a check (10 atoms, 704 k-points): 5.2 min on 4 vCPUs (Intel Xeon).", "r²SCAN single point (10 atoms, 324 k-points): 17 s on 16 vCPUs (AMD EPYC).", "Together these used 57 vCPU-minutes."]}}